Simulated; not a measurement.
{"material": "amorphous Zn₀.₆Hf₀.₄O₁.₄ on Si", "family": "amorphous insulators on silicon, germanium and other cubic channels", "design": {"channel": "Si", "host": "Zn", "guest": "Hf", "share": 0.4, "nitrogen": 0}, "what": "one periodic stack of amorphous Zn₀.₆Hf₀.₄O₁.₄ and Si(001), with two interfaces", "formula": "Hf22Zn33O93Si88", "method": "A stack is periodic, with two abrupt interfaces on Si(001), and has no native oxide, interlayer, hydrogen or fixed charge. The insulator has just enough extra anions to take the electrons of the faces' cut bonds. The insulator was melted and quenched between the faces by the learned potential PET-MAD, with every mass set to 25 u, under restraints that keep the channel whole, its back bonds free of anions, the anions apart and the film unpolarised. Then r²SCAN relaxed it for up to about eight steps at one k-point, with the channel's inner planes held, and lined up the two sides by the potentials at their atoms. The insulator's edges are medians over 6 cells of the glass alone, which PET-MAD quenched and r²SCAN relaxed. They are from PBE0 with 1/ε∞ of exact exchange, in one snapshot of PET-MAD's zero-point and 300 K vibrations. The channel's edges are HSE06's at r²SCAN's lattice, with the valence edge raised as spin–orbit coupling raises r²SCAN's. The code is our DFT code, but for the channel's lattice and spin–orbit shift and the glass's ε∞, which are VASP's.", "check_against_measurements": {"summary": "This method failed its check, against internal photoemission from one group on 12 channels and photoemission from seven groups on silicon. Between channels, a change in the insulator's conduction edge over the channel's valence edge was 0.68 eV off (root mean square), where 0.5 was allowed and predicting no change gives 0.70. A change of insulator was 0.69 eV off for electrons, against 0.64, and 0.87 for holes, against 0.92. Without silica, both were about twice as far off as predicting no change. Against internal photoemission, the conduction edges of insulators other than silica lay 0.5 eV too low on silicon, on average, and 0.5 eV too high on germanium. Barriers for holes were 0.7 eV too high on average, and Al₂O₃'s and HfO₂'s on silicon 0.9 to 2.3 eV too high. Nine of the alloy channels weren't compared, SiGe among them. The channel's gap, which the barrier for electrons subtracts, is unchecked, as are the density, the permittivity and the bonds.", "properties": {}}, "caveats": ["The potential feels no long-range field, and it sets where the ions near the interface end up, and so the interface's dipole. Melting eight pairs again in r²SCAN moved their mean barriers by up to 0.7 eV, and the standard errors leave that out.", "A stack has a gap if r²SCAN gives it over 0.3 eV at its one k-point. The others are averaged in, and the mean is unsound if they are the majority.", "By our own rule, a cell is partly crystallised if its cations' strongest Bragg peak is over half a perfect crystal's. Glassy ones have 0.15 to 0.4 of it, and some lie between.", "The hybrid's gaps of these glasses can miss those of real films by about 2 eV either way. Silica's is 9.9 eV against a measured 8.9 (Afanas'ev and Stesmans, 2000)."], "this_stack": {"electron_barrier_ev": 0.225, "hole_barrier_ev": 3.274, "r2scan_gap_at_one_k_point_ev": 1.026}, "mean_of_all_stacks": {"electron_barrier_ev": 0.155, "hole_barrier_ev": 3.345, "percent_with_a_gap": 100.0}, "partly_crystallised": false, "strongest_bragg_peak_of_the_cations": 0.228, "mean_atom_of_the_channel_faces": {"bonds_to_insulator_anions": 2.0, "bonds_to_insulator_cations": 0.0, "bonds_along_the_face": 0.0, "share_with_under_four_bonds": 0.0}, "largest_force_left_ev_angstrom": 0.044, "quench_ps": 14.7, "structure_from_learned_potential": {"lattice_angstrom": [[10.88, 0.0, 0.0], [0.0, 10.88, 0.0], [0.0, 0.0, 31.983]], "sites_fractional": [["Si", 0.0355, 0.0341, 0.4292], ["Si", 0.2446, 0.2453, 0.4275], ["Si", 0.0292, 0.5286, 0.4295], ["Si", 0.233, 0.7394, 0.4254], ["Si", 0.5272, 0.0263, 0.422], ["Si", 0.7434, 0.2335, 0.4225], ["Si", 0.5299, 0.5184, 0.4236], ["Si", 0.7256, 0.7379, 0.4254], ["Si", 0.1305, 0.3837, 0.3851], ["Si", 0.379, 0.1336, 0.3834], ["Si", 0.1275, 0.8828, 0.3845], ["Si", 0.3767, 0.6258, 0.3846], ["Si", 0.6357, 0.3787, 0.3814], ["Si", 0.8869, 0.1252, 0.3834], ["Si", 0.6277, 0.879, 0.3808], ["Si", 0.8817, 0.6322, 0.3867], ["Si", 0.0055, 0.2566, 0.3413], ["Si", 0.2547, 0.0037, 0.3411], ["Si", 0.0012, 0.7564, 0.3417], ["Si", 0.2538, 0.5023, 0.3407], ["Si", 0.5042, 0.2552, 0.3401], ["Si", 0.7571, 0.0028, 0.3401], ["Si", 0.4988, 0.7516, 0.3405], ["Si", 0.7596, 0.5067, 0.3408], ["Si", 0.125, 0.125, 0.2976], ["Si", 0.375, 0.375, 0.2976], ["Si", 0.125, 0.625, 0.2976], ["Si", 0.375, 0.875, 0.2976], ["Si", 0.625, 0.125, 0.2976], ["Si", 0.875, 0.375, 0.2976], ["Si", 0.625, 0.625, 0.2976], ["Si", 0.875, 0.875, 0.2976], ["Si", 0.0, 0.0, 0.2551], ["Si", 0.25, 0.25, 0.2551], ["Si", 0.0, 0.5, 0.2551], ["Si", 0.25, 0.75, 0.2551], ["Si", 0.5, 0.0, 0.2551], ["Si", 0.75, 0.25, 0.2551], ["Si", 0.5, 0.5, 0.2551], ["Si", 0.75, 0.75, 0.2551], ["Si", 0.125, 0.375, 0.2126], ["Si", 0.375, 0.125, 0.2126], ["Si", 0.125, 0.875, 0.2126], ["Si", 0.375, 0.625, 0.2126], ["Si", 0.625, 0.375, 0.2126], ["Si", 0.875, 0.125, 0.2126], ["Si", 0.625, 0.875, 0.2126], ["Si", 0.875, 0.625, 0.2126], ["Si", 0.0, 0.25, 0.1701], ["Si", 0.25, 0.0, 0.1701], ["Si", 0.0, 0.75, 0.1701], ["Si", 0.25, 0.5, 0.1701], ["Si", 0.5, 0.25, 0.1701], ["Si", 0.75, 0.0, 0.1701], ["Si", 0.5, 0.75, 0.1701], ["Si", 0.75, 0.5, 0.1701], ["Si", 0.125, 0.125, 0.1276], ["Si", 0.375, 0.375, 0.1276], ["Si", 0.125, 0.625, 0.1276], ["Si", 0.375, 0.875, 0.1276], ["Si", 0.625, 0.125, 0.1276], ["Si", 0.875, 0.375, 0.1276], ["Si", 0.625, 0.625, 0.1276], ["Si", 0.875, 0.875, 0.1276], ["Si", 0.9986, 0.9998, 0.0849], ["Si", 0.2431, 0.257, 0.0853], ["Si", 1.0, 0.4996, 0.0833], ["Si", 0.2502, 0.7479, 0.0835], ["Si", 0.4988, 0.0007, 0.0843], ["Si", 0.7501, 0.2491, 0.0821], ["Si", 0.5046, 0.4936, 0.0836], ["Si", 0.7451, 0.754, 0.0864], ["Si", 0.1192, 0.374, 0.0375], ["Si", 0.3687, 0.1302, 0.0457], ["Si", 0.1284, 0.8816, 0.0423], ["Si", 0.3687, 0.6096, 0.042], ["Si", 0.6343, 0.3772, 0.0364], ["Si", 0.8684, 0.1133, 0.0396], ["Si", 0.6215, 0.8727, 0.0412], ["Si", 0.8702, 0.6307, 0.0453], ["Si", 0.0064, 0.2249, 0.9985], ["Si", 0.2275, 0.0341, 0.0003], ["Si", 0.9865, 0.7649, 0.0051], ["Si", 0.2751, 0.4637, 0.9934], ["Si", 0.4829, 0.2571, 0.0017], ["Si", 0.7695, 0.9604, 0.9947], ["Si", 0.5091, 0.7234, 0.0042], ["Si", 0.7369, 0.5422, 0.9948], ["O", 0.494, 0.9798, 0.4691], ["O", 0.7052, 0.2133, 0.8956], ["O", 0.2528, 0.5, 0.8539], ["Hf", 0.7881, 0.4026, 0.6939], ["Zn", 0.2769, 0.8845, 0.691], ["O", 0.2977, 0.9897, 0.9596], ["Zn", 0.3461, 0.4977, 0.8017], ["Zn", 0.6695, 0.1403, 0.5], ["O", 0.4529, 0.8408, 0.5377], ["O", 0.2978, 0.2046, 0.6382], ["Hf", 0.8035, 0.4047, 0.8005], ["O", 0.4399, 0.9652, 0.8889], ["Zn", 0.3748, 0.8156, 0.5938], ["O", 0.5418, 0.1866, 0.617], ["Zn", 0.5998, 0.8718, 0.5068], ["O", 0.3829, 0.3601, 0.9853], ["Hf", 0.5766, 0.0851, 0.9116], ["O", 0.1741, 0.8487, 0.7377], ["Zn", 0.9145, 0.6806, 0.9282], ["O", 0.6378, 0.3294, 0.8169], ["O", 0.6808, 0.8067, 0.7818], ["O", 0.1762, 0.7865, 0.8242], ["O", 0.095, 0.1665, 0.7784], ["O", 0.6731, 0.7813, 0.7021], ["O", 0.0363, 0.3594, 0.6284], ["Zn", 0.8613, 0.8989, 0.4979], ["O", 0.0626, 0.1044, 0.603], ["O", 0.4493, 0.4226, 0.7627], ["Zn", 0.2069, 0.2454, 0.5203], ["O", 0.9784, 0.4742, 0.4719], ["O", 0.7049, 0.6776, 0.8611], ["O", 0.53, 0.1746, 0.9627], ["O", 0.2296, 0.0565, 0.5264], ["O", 0.0234, 0.2292, 0.5296], ["O", 0.8738, 0.221, 0.805], ["Zn", 0.065, 0.1735, 0.8361], ["O", 0.4604, 0.6593, 0.7937], ["Hf", 0.2994, 0.7676, 0.7759], ["O", 0.7138, 0.3199, 0.7445], ["O", 0.4324, 0.7736, 0.9652], ["O", 0.5742, 0.2577, 0.5292], ["O", 0.3852, 0.9247, 0.6431], ["O", 0.4085, 0.7356, 0.7166], ["O", 0.8139, 0.9118, 0.6399], ["O", 0.1183, 0.1305, 0.9854], ["O", 0.4762, 0.6971, 0.6301], ["Zn", 0.5772, 0.9202, 0.8125], ["O", 0.1538, 0.8335, 0.9072], ["Hf", 0.889, 0.2526, 0.8974], ["O", 0.7945, 0.1548, 0.5977], ["O", 0.1867, 0.0434, 0.8506], ["O", 0.0057, 0.7309, 0.6383], ["Zn", 0.8436, 0.543, 0.5798], ["Hf", 0.3619, 0.0641, 0.8387], ["O", 0.6118, 0.0208, 0.6829], ["Hf", 0.4443, 0.401, 0.5232], ["O", 0.9345, 0.4048, 0.7479], ["Zn", 0.3302, 0.6192, 0.668], ["O", 0.7184, 0.9896, 0.9467], ["Zn", 0.1707, 0.4073, 0.8988], ["Zn", 0.3363, 0.3709, 0.6152], ["O", 0.9138, 0.5381, 0.6809], ["Hf", 0.243, 0.1723, 0.741], ["O", 0.155, 0.585, 0.6926], ["Hf", 0.0279, 0.5755, 0.739], ["Zn", 0.3421, 0.7164, 0.5144], ["O", 0.617, 0.6307, 0.9867], ["O", 0.1399, 0.1392, 0.4388], ["O", 0.2117, 0.3197, 0.707], ["Zn", 0.1965, 0.5725, 0.5591], ["Zn", 0.8008, 0.9735, 0.5836], ["Hf", 0.5462, 0.2546, 0.7665], ["Zn", 0.1274, 0.6104, 0.8305], ["Zn", 0.3747, 0.3933, 0.7089], ["O", 0.934, 0.2713, 0.9565], ["O", 0.9613, 0.5934, 0.8061], ["O", 0.6444, 0.5404, 0.6975], ["O", 0.9376, 0.0713, 0.8784], ["Hf", 0.6574, 0.2853, 0.5854], ["O", 0.2218, 0.7634, 0.5653], ["Zn", 0.8148, 0.9398, 0.8954], ["Hf", 0.0648, 0.5464, 0.6386], ["O", 0.4004, 0.9154, 0.8024], ["O", 0.9288, 0.7304, 0.7267], ["O", 0.6234, 0.6322, 0.434], ["Zn", 0.9367, 0.268, 0.5872], ["Zn", 0.0509, 0.7734, 0.5815], ["O", 0.7892, 0.2555, 0.4704], ["O", 0.9938, 0.996, 0.477], ["Hf", 0.123, 0.209, 0.6511], ["O", 0.3306, 0.549, 0.5225], ["O", 0.8028, 0.5426, 0.9478], ["Zn", 0.7692, 0.0871, 0.659], ["O", 0.3005, 0.2929, 0.4718], ["Hf", 0.0603, 0.0512, 0.5429], ["O", 0.082, 0.1179, 0.7031], ["Hf", 0.937, 0.1797, 0.7419], ["Zn", 0.9987, 0.8851, 0.75], ["Zn", 0.5287, 0.8334, 0.6699], ["O", 0.1316, 0.6361, 0.4405], ["O", 0.7233, 0.99, 0.5276], ["O", 0.4646, 0.1873, 0.8718], ["O", 0.7514, 0.6424, 0.6192], ["O", 0.6745, 0.9882, 0.8594], ["Zn", 0.3733, 0.5504, 0.9038], ["O", 0.6353, 0.1287, 0.4352], ["Zn", 0.695, 0.9572, 0.7346], ["Hf", 0.0664, 0.896, 0.8588], ["O", 0.4716, 0.2336, 0.709], ["Hf", 0.5854, 0.5449, 0.6332], ["O", 0.3679, 0.1857, 0.7901], ["O", 0.952, 0.8981, 0.5536], ["O", 0.7427, 0.7974, 0.4725], ["O", 0.9407, 0.8703, 0.8085], ["Hf", 0.3312, 0.8464, 0.9203], ["O", 0.2875, 0.809, 0.4664], ["O", 0.3123, 0.3255, 0.5581], ["O", 0.0174, 0.5826, 0.5742], ["O", 0.8313, 0.4114, 0.8648], ["O", 0.394, 0.7127, 0.8824], ["O", 0.0618, 0.2977, 0.8776], ["O", 0.2382, 0.5318, 0.6173], ["O", 0.547, 0.454, 0.5769], ["Hf", 0.8396, 0.7459, 0.6657], ["O", 0.3281, 0.0429, 0.7105], ["O", 0.2023, 0.5951, 0.7725], ["O", 0.4316, 0.4621, 0.6583], ["O", 0.8624, 0.2289, 0.6843], ["O", 0.9088, 0.7893, 0.8815], ["O", 0.5374, 0.4939, 0.8879], ["Hf", 0.8246, 0.7239, 0.8163], ["O", 0.731, 0.5727, 0.7805], ["O", 0.2434, 0.498, 0.9437], ["Hf", 0.5976, 0.6584, 0.7461], ["Zn", 0.5662, 0.3308, 0.8715], ["O", 0.8676, 0.0135, 0.7382], ["Zn", 0.9033, 0.3515, 0.5026], ["O", 0.6196, 0.0784, 0.7788], ["O", 0.5041, 0.4538, 0.4674], ["Zn", 0.7447, 0.1158, 0.8236], ["Zn", 0.3453, 0.9558, 0.5005], ["O", 0.039, 0.6803, 0.9681], ["O", 0.7083, 0.391, 0.6371], ["Zn", 0.5327, 0.6625, 0.8507], ["Hf", 0.4511, 0.1063, 0.6631], ["O", 0.8796, 0.8591, 0.9835], ["Zn", 0.7157, 0.5258, 0.8948], ["O", 0.8195, 0.3839, 0.557]]}, "structure_after_r2scan": {"lattice_angstrom": [[10.88, 0.0, 0.0], [0.0, 10.88, 0.0], [0.0, 0.0, 31.983]], "sites_fractional": [["Si", 0.0341, 0.0339, 0.4287], ["Si", 0.2443, 0.2428, 0.4272], ["Si", 0.0278, 0.5261, 0.4299], ["Si", 0.2301, 0.7375, 0.425], ["Si", 0.5252, 0.0227, 0.4214], ["Si", 0.7401, 0.2322, 0.422], ["Si", 0.5261, 0.5164, 0.423], ["Si", 0.7223, 0.7334, 0.4253], ["Si", 0.1303, 0.3828, 0.3857], ["Si", 0.3775, 0.1309, 0.3834], ["Si", 0.1256, 0.8819, 0.3845], ["Si", 0.3743, 0.6249, 0.3847], ["Si", 0.6331, 0.3778, 0.3813], ["Si", 0.8854, 0.1253, 0.3835], ["Si", 0.6268, 0.876, 0.3809], ["Si", 0.8798, 0.6295, 0.3874], ["Si", 0.0056, 0.2559, 0.3412], ["Si", 0.2528, 0.0024, 0.3408], ["Si", 0.9993, 0.7543, 0.3417], ["Si", 0.2526, 0.5013, 0.3405], ["Si", 0.5029, 0.2534, 0.34], ["Si", 0.7559, 0.0017, 0.3402], ["Si", 0.4975, 0.7496, 0.3403], ["Si", 0.7581, 0.5055, 0.3407], ["Si", 0.125, 0.125, 0.2976], ["Si", 0.375, 0.375, 0.2976], ["Si", 0.125, 0.625, 0.2976], ["Si", 0.375, 0.875, 0.2976], ["Si", 0.625, 0.125, 0.2976], ["Si", 0.875, 0.375, 0.2976], ["Si", 0.625, 0.625, 0.2976], ["Si", 0.875, 0.875, 0.2976], ["Si", 0.0, 0.0, 0.2551], ["Si", 0.25, 0.25, 0.2551], ["Si", 0.0, 0.5, 0.2551], ["Si", 0.25, 0.75, 0.2551], ["Si", 0.5, 0.0, 0.2551], ["Si", 0.75, 0.25, 0.2551], ["Si", 0.5, 0.5, 0.2551], ["Si", 0.75, 0.75, 0.2551], ["Si", 0.125, 0.375, 0.2126], ["Si", 0.375, 0.125, 0.2126], ["Si", 0.125, 0.875, 0.2126], ["Si", 0.375, 0.625, 0.2126], ["Si", 0.625, 0.375, 0.2126], ["Si", 0.875, 0.125, 0.2126], ["Si", 0.625, 0.875, 0.2126], ["Si", 0.875, 0.625, 0.2126], ["Si", 0.0, 0.25, 0.1701], ["Si", 0.25, 0.0, 0.1701], ["Si", 0.0, 0.75, 0.1701], ["Si", 0.25, 0.5, 0.1701], ["Si", 0.5, 0.25, 0.1701], ["Si", 0.75, 0.0, 0.1701], ["Si", 0.5, 0.75, 0.1701], ["Si", 0.75, 0.5, 0.1701], ["Si", 0.125, 0.125, 0.1276], ["Si", 0.375, 0.375, 0.1276], ["Si", 0.125, 0.625, 0.1276], ["Si", 0.375, 0.875, 0.1276], ["Si", 0.625, 0.125, 0.1276], ["Si", 0.875, 0.375, 0.1276], ["Si", 0.625, 0.625, 0.1276], ["Si", 0.875, 0.875, 0.1276], ["Si", 0.9988, 0.9985, 0.085], ["Si", 0.244, 0.2556, 0.0854], ["Si", 0.9996, 0.4993, 0.0838], ["Si", 0.2499, 0.7477, 0.0836], ["Si", 0.4985, 0.0007, 0.0847], ["Si", 0.7503, 0.2483, 0.0824], ["Si", 0.5035, 0.4937, 0.0837], ["Si", 0.745, 0.7533, 0.0867], ["Si", 0.1165, 0.3714, 0.0381], ["Si", 0.3689, 0.1282, 0.0455], ["Si", 0.1279, 0.88, 0.0419], ["Si", 0.3656, 0.6079, 0.0419], ["Si", 0.633, 0.3756, 0.0368], ["Si", 0.8666, 0.1107, 0.04], ["Si", 0.6183, 0.8706, 0.0418], ["Si", 0.8694, 0.6288, 0.0457], ["Si", 0.0059, 0.2206, 0.9995], ["Si", 0.227, 0.0327, 0.0007], ["Si", 0.9841, 0.763, 0.0054], ["Si", 0.2714, 0.4591, 0.9945], ["Si", 0.4817, 0.2569, 0.0022], ["Si", 0.7663, 0.9572, 0.9961], ["Si", 0.5074, 0.7206, 0.0048], ["Si", 0.7341, 0.5397, 0.9965], ["O", 0.4937, 0.9791, 0.4692], ["O", 0.6976, 0.2006, 0.8935], ["O", 0.2428, 0.487, 0.8546], ["Hf", 0.7748, 0.3934, 0.6943], ["Zn", 0.2885, 0.8724, 0.6945], ["O", 0.298, 0.9867, 0.96], ["Zn", 0.3329, 0.4858, 0.8013], ["Zn", 0.6623, 0.1342, 0.4988], ["O", 0.4496, 0.835, 0.5373], ["O", 0.3006, 0.2057, 0.6373], ["Hf", 0.795, 0.3967, 0.8016], ["O", 0.4303, 0.9572, 0.8892], ["Zn", 0.372, 0.8069, 0.5936], ["O", 0.5464, 0.165, 0.6156], ["Zn", 0.5968, 0.8657, 0.5065], ["O", 0.3815, 0.3592, 0.9854], ["Hf", 0.5668, 0.0764, 0.9128], ["O", 0.1716, 0.846, 0.7403], ["Zn", 0.9089, 0.673, 0.9296], ["O", 0.6291, 0.3172, 0.8183], ["O", 0.6697, 0.7981, 0.782], ["O", 0.1649, 0.7719, 0.8267], ["O", 0.0759, 0.1459, 0.7788], ["O", 0.6681, 0.7683, 0.7022], ["O", 0.0338, 0.3466, 0.6293], ["Zn", 0.8585, 0.8962, 0.4965], ["O", 0.0654, 0.0933, 0.6029], ["O", 0.438, 0.4066, 0.764], ["Zn", 0.1964, 0.2392, 0.5191], ["O", 0.9814, 0.4702, 0.4732], ["O", 0.6948, 0.6674, 0.8613], ["O", 0.5279, 0.1767, 0.9622], ["O", 0.2262, 0.0507, 0.526], ["O", 0.0162, 0.2202, 0.5301], ["O", 0.8616, 0.2127, 0.8057], ["Zn", 0.0443, 0.1595, 0.8364], ["O", 0.45, 0.6472, 0.7942], ["Hf", 0.288, 0.7564, 0.7789], ["O", 0.7051, 0.3144, 0.7465], ["O", 0.4323, 0.7696, 0.9651], ["O", 0.5651, 0.2499, 0.5286], ["O", 0.3845, 0.9171, 0.643], ["O", 0.3926, 0.7215, 0.7178], ["O", 0.7993, 0.8992, 0.6384], ["O", 0.1187, 0.1292, 0.9848], ["O", 0.4807, 0.694, 0.629], ["Zn", 0.5694, 0.9116, 0.8144], ["O", 0.1464, 0.8312, 0.9087], ["Hf", 0.8813, 0.2466, 0.8992], ["O", 0.792, 0.1468, 0.597], ["O", 0.176, 0.0344, 0.8497], ["O", 0.9997, 0.7218, 0.6388], ["Zn", 0.8386, 0.5349, 0.5791], ["Hf", 0.3514, 0.0545, 0.8393], ["O", 0.6033, 0.0045, 0.6835], ["Hf", 0.4314, 0.3886, 0.5201], ["O", 0.9246, 0.3939, 0.7482], ["Zn", 0.3199, 0.6092, 0.6723], ["O", 0.7111, 0.9855, 0.9482], ["Zn", 0.1614, 0.3949, 0.9001], ["Zn", 0.3321, 0.3725, 0.6136], ["O", 0.9049, 0.526, 0.6808], ["Hf", 0.2241, 0.1582, 0.7427], ["O", 0.1448, 0.5718, 0.6936], ["Hf", 0.0175, 0.5632, 0.7396], ["Zn", 0.3369, 0.7114, 0.5137], ["O", 0.6168, 0.6301, 0.987], ["O", 0.1379, 0.1393, 0.44], ["O", 0.211, 0.3056, 0.7087], ["Zn", 0.1943, 0.5645, 0.5596], ["Zn", 0.7979, 0.9668, 0.5823], ["Hf", 0.5381, 0.2431, 0.767], ["Zn", 0.1145, 0.5956, 0.8318], ["Zn", 0.3754, 0.3731, 0.7083], ["O", 0.931, 0.2669, 0.9575], ["O", 0.9481, 0.5802, 0.8069], ["O", 0.6337, 0.5297, 0.6979], ["O", 0.9285, 0.0638, 0.8799], ["Hf", 0.6511, 0.2771, 0.5843], ["O", 0.218, 0.7563, 0.5655], ["Zn", 0.8055, 0.9318, 0.8969], ["Hf", 0.0572, 0.5363, 0.6389], ["O", 0.3913, 0.9044, 0.8037], ["O", 0.9231, 0.7196, 0.7267], ["O", 0.6192, 0.6293, 0.4352], ["Zn", 0.933, 0.2591, 0.5871], ["Zn", 0.0469, 0.7651, 0.5818], ["O", 0.7829, 0.2533, 0.4705], ["O", 0.9919, 0.993, 0.4767], ["Hf", 0.1243, 0.1981, 0.6502], ["O", 0.3292, 0.5446, 0.5229], ["O", 0.7979, 0.535, 0.9489], ["Zn", 0.7558, 0.0772, 0.6572], ["O", 0.3004, 0.2885, 0.4726], ["Hf", 0.0571, 0.0422, 0.5421], ["O", 0.0649, 0.1182, 0.7021], ["Hf", 0.9191, 0.168, 0.742], ["Zn", 0.9925, 0.8748, 0.7508], ["Zn", 0.5433, 0.8336, 0.6634], ["O", 0.1287, 0.6354, 0.4411], ["O", 0.7207, 0.9854, 0.5265], ["O", 0.4552, 0.1784, 0.8718], ["O", 0.7459, 0.6304, 0.6194], ["O", 0.6646, 0.9772, 0.8613], ["Zn", 0.3616, 0.5439, 0.9045], ["O", 0.6327, 0.1263, 0.4342], ["Zn", 0.6865, 0.9457, 0.7362], ["Hf", 0.0569, 0.8868, 0.8604], ["O", 0.4859, 0.224, 0.7069], ["Hf", 0.5764, 0.5355, 0.6327], ["O", 0.3567, 0.1709, 0.789], ["O", 0.9486, 0.8901, 0.5533], ["O", 0.7407, 0.7909, 0.473], ["O", 0.9339, 0.8576, 0.8089], ["Hf", 0.3245, 0.8397, 0.9218], ["O", 0.2853, 0.8063, 0.4663], ["O", 0.2955, 0.3256, 0.5574], ["O", 0.0127, 0.573, 0.5749], ["O", 0.8212, 0.4038, 0.8663], ["O", 0.3827, 0.7053, 0.8826], ["O", 0.0509, 0.2892, 0.8769], ["O", 0.2322, 0.5311, 0.6188], ["O", 0.5326, 0.4398, 0.5783], ["Hf", 0.8331, 0.7354, 0.6654], ["O", 0.3133, 0.0432, 0.7073], ["O", 0.189, 0.5842, 0.7736], ["O", 0.4226, 0.4591, 0.6598], ["O", 0.8385, 0.2171, 0.6853], ["O", 0.899, 0.7806, 0.8824], ["O", 0.5273, 0.4865, 0.8896], ["Hf", 0.8145, 0.7152, 0.8169], ["O", 0.7201, 0.5643, 0.7805], ["O", 0.235, 0.4886, 0.9443], ["Hf", 0.5874, 0.6493, 0.7461], ["Zn", 0.5523, 0.3244, 0.8723], ["O", 0.8583, 0.9993, 0.738], ["Zn", 0.8995, 0.3469, 0.5019], ["O", 0.6101, 0.0695, 0.7809], ["O", 0.4987, 0.4503, 0.4668], ["Zn", 0.7239, 0.1213, 0.8289], ["Zn", 0.3444, 0.9524, 0.5002], ["O", 0.0361, 0.6777, 0.9684], ["O", 0.6973, 0.3809, 0.6371], ["Zn", 0.5223, 0.6525, 0.8517], ["Hf", 0.4461, 0.0991, 0.6618], ["O", 0.8765, 0.857, 0.9839], ["Zn", 0.7059, 0.5192, 0.8969], ["O", 0.8137, 0.3753, 0.5571]]}, "definitions": "The barrier for holes is the channel's valence edge less the insulator's, and that for electrons is the insulator's conduction edge less the channel's. By our own rule, the glass's valence edge passes over one filled level for every 20 anions, which in oxides usually puts it 0.2 to 0.7 eV under the highest, and with nitrogen can put it further. Its conduction edge passes over up to as many empty levels that are spread over fewer than ten atoms.", "run_times": ["r²SCAN and HSE06 on the channel's crystal in our DFT code (8 atoms): 26 s on 16 vCPUs (Intel Xeon).", "melt, quench and vibrations of the glass with PET-MAD, 6 runs (120 atoms): 1,424 to 3,411 s each on 4 vCPUs (AMD EPYC, Intel Xeon).", "r²SCAN relaxation of the glass in our DFT code, 6 runs (120 atoms): 256 to 557 s each on 16 vCPUs (AMD EPYC, Intel Xeon).", "levels of the glass in our DFT code, once with HSE06 and twice with dielectric-dependent PBE0, 6 runs (120 atoms): 662 to 1,218 s each on 16 vCPUs (AMD EPYC, Intel Xeon).", "melt and quench of the insulator on the channel with PET-MAD, 10 runs (236 atoms): 957 to 4,387 s each on 16 vCPUs (AMD EPYC, Intel Xeon).", "r²SCAN relaxation of the stack in our DFT code, 10 runs (236 atoms): 171 to 645 s each on 16 vCPUs (AMD EPYC, Intel Xeon)."]}